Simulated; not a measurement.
{"property": "binding of a point defect to a dislocation", "host": "SiC", "host_structure": "zinc-blende", "dislocation": "90° Shockley partial", "burgers_vector": "1/6⟨112⟩, 1.78 Å long", "line": "⟨110⟩", "glide_plane": "{111}", "core": "C core", "form": "glide set, with the double-period reconstruction", "defect": "Mg in place of Si", "series": ["Substitutes for Si, and its vacancy, at the 90° Shockley partial (C core; double period) in 3C-SiC, by defect", "Mg in place of Si at the dislocations of 3C-SiC, by dislocation"], "definition": "The defect's energy in the perfect crystal less that at its best place found at the core, each over the same cell without it, so that a positive value means attraction. The defect is defined by the atoms added and removed, and may take any shape. The main value has the Fermi level at the middle of each method's own gap, and on each side the charge that HSE06 makes stable there, among those found. The cores' own bands keep their filling.", "cell": "A periodic cell of 576 atoms, 12.3 Å long along the line, has two straight dislocations of opposite sign, joined by a ribbon of intrinsic stacking fault. Each lies 15 Å from the nearest other, and the cell was strained to cancel its mean stress, except along the line. The two cores are chemically unlike. One dislocation takes the defect.", "method": "Plane-wave PAW DFT in our DFT code, at 0 K, with no vibrations or spin–orbit coupling. Every run has a cutoff of 330 eV (the middle of its fade, and below the program's default for many elements) and Gaussian smearing of 0.01 eV. r²SCAN relaxed the structures, at its own lattice. The values in HSE06 and a dielectric-dependent r²SCAN hybrid (15.3% exact exchange, which is 1/ε∞ in r²SCAN) are single points on those. Each supercell's energy follows our DFT code's search for lower electronic states, magnetic ones included. The reference is a perfect supercell of 576 atoms with the same length along the line. Forces are under 0.02 eV/Å, at the k-point (¼, ¼, ¼). Charged cells have Kumagai and Oba's correction, with r²SCAN's static permittivity (a mean of 9.8), and the two cells are aligned by the potential at the atoms farthest from the cores. A charge counts only where our own test finds its carriers bound to the defect, and not spread through the cell or along a core. A carrier that only a hybrid's own relaxation would trap is missed.", "search": "At the core the learned potential PET-MAD made 65 relaxations, from unlike sites and from random leaps. At each charge of the main search another learned potential relaxed 45 starts. DFT relaxed 17 structures: the lowest of those and some sites picked for their strain or bonding, and at other charges its own lowest and some with a bond opened. The perfect crystal was searched likewise, with 7 in DFT.", "known_errors": "This kind of calculation missed its small check against measurements. In Si, r²SCAN binds neutral O 44% and neutral B 90% more strongly than measured, and neutral Au 53% more weakly, though measurements average over sites. A weaker check of sites, mostly against images of nitride alloys, passed with 9 of 10: in eight cases in GaN, AlN and diamond (four from one experiment) r²SCAN puts the solute on the observed side of the core, as its size alone would, and in GaN it picks the dislocation that gathers more Al, but not the one that gathers more Mg. Binding energies in other hosts, and the charge levels, are unchecked. In 15 repeats, a cell with 1.8 times the atoms changed r²SCAN's binding by 0.025 eV (3%) on average, and by up to 0.08 eV (20%) for a charged dopant in GaAs. In 5, a longer line changed it by 0.016 eV (1%) on average. In 29 random cases, two searches from different seeds, one twice as wide and neither with exchanges of atoms, gave main values within 0.05 eV in 25. For a vacancy and an interstitial in SiC they differed by 0.6 and 0.7 eV (19 and 66%). In 6 cases the energy at some charge differed by over 0.1 eV, so the other charges and the levels are less sure. On 67 bindings in 14 semiconductors, r²SCAN in VASP differed by 0.024 eV (2%) on average, and at most by 0.18 eV (43%), for Cu in InP. That leaves out five in which VASP ended in another spin state, and those in which it gave no value. In 58 tests of r²SCAN, PBEsol and RPBE on small cells, these settings gave forces within 0.5% of those at 600 eV with the default cores.", "charge": {"at_the_core": 0, "in_the_perfect_crystal": -1}, "binding_energy_eV": {"r²SCAN": 1.55, "HSE06": 1.74, "dielectric-dependent r²SCAN hybrid": 1.7}, "agreement": "All find attraction. They span 0.19 eV, or 11% of their mean size.", "by_charge": {"+2": {"r²SCAN at the core": "leaves holes in a band", "r²SCAN in the perfect crystal": "leaves holes in a band"}, "+1": {"r²SCAN at the core": "leaves holes in a band", "r²SCAN in the perfect crystal": "4 C at 2.12 Å, 3.0 μB"}, "0": {"r²SCAN at the core": "4 C at 2.10–2.36 Å, 0.0 μB", "r²SCAN in the perfect crystal": "4 C at 2.06–2.15 Å, 2.0 μB", "binding_eV": {"r²SCAN": 1.88, "HSE06": 2.05}}, "−1": {"r²SCAN at the core": "4 C at 2.13–2.24 Å, 1.0 μB", "r²SCAN in the perfect crystal": "4 C at 2.06–2.17 Å, 1.0 μB", "binding_eV": {"r²SCAN": 1.5, "HSE06": 1.59}}, "−2": {"r²SCAN at the core": "4 C at 2.10–2.17 Å, 0.0 μB", "r²SCAN in the perfect crystal": "4 C at 2.08 Å, 0.0 μB", "binding_eV": {"r²SCAN": 1.1, "HSE06": 1.1}}}, "charge_levels": {"about": "Transitions between the charges that count, in eV above the perfect crystal's valence edge, so with no shallow, hydrogen-like ones. HSE06 has only the charges that r²SCAN makes stable in or near its gap, at the core or in the crystal. The core's are given only within the window in which the clean core stays neutral, as judged by the clean array's bands and by opening a bond to trap two carriers.", "r²SCAN": {"crystal's_gap": 1.72, "in_the_perfect_crystal": {"+1/0": 0.21, "0/−1": 0.53, "−1/−2": 1.0}, "window": [0.52, 1.72], "at_the_core": {"0/−1": 0.91, "−1/−2": 1.4}, "binding_eV_with_the_Fermi_level_at_the_window's_ends": [1.88, 1.1]}, "HSE06": {"crystal's_gap": 2.23, "in_the_perfect_crystal": {"+1/0": 0.48, "0/−1": 0.8, "−1/−2": 1.29}, "window": [0.55, 2.23], "at_the_core": {"0/−1": 1.26, "−1/−2": 1.79}, "binding_eV_with_the_Fermi_level_at_the_window's_ends": [2.05, 1.1]}}, "by_place": {"about": "r²SCAN's binding at each unlike place that it relaxed, with the charge 0 there and in the perfect crystal. It leaves out 3 where the defect didn't hold that charge or the other dislocation changed, which may be lower.", "columns": ["x from the core's middle (Å)", "y", "the clean site's volume (% over the crystal's)", "nearest atoms", "binding (eV)"], "rows": [[-0.3, 0.6, 5.1, "4 C at 2.10–2.36 Å, with 0 μB, for 2 in the crystal", 1.88], [0.5, 0.7, 4.4, "4 C at 2.09–2.27 Å, with 0 μB, for 2 in the crystal", 1.45], [3.1, 0.6, 6.8, "4 C at 2.09–2.25 Å", 1.28], [-8.8, -6.9, 0.2, "4 C at 2.07–2.14 Å", 0.06, "between the dislocations"], [-1.7, -4.5, -4.6, "4 C at 2.02–2.09 Å", -0.48]]}, "structures_in_r²SCAN": {"about": "Of the main states. Atoms are given in Å from the guest, with z along the line, and at the core y normal to {111}. The crystal's nearest neighbours are 1.89 Å apart. A Löwdin charge depends on its basis, and suits only a comparison of the two places.", "clean_core": {"period_ang": 6.16, "in_6.16_ang_of_line": {"rings_of_3_4_5_or_7_atoms": {"5": 4, "7": 8}, "atoms_without_their_four_usual_neighbours": {"C bonded to 1 C and 3 Si": 4}}, "shortest_and_longest_bonds_ang": {"Si–C": [1.82, 2.01], "C–C": [1.68, 1.69]}, "least_and_greatest_bond_angle_deg": [92, 136]}, "at_the_core": {"ang_from_the_core's_middle": 0.7, "side": "away from the extra half-plane (stretched)", "clean_site's_Voronoi_volume_percent_over_the_crystal's": 5.1, "clean_site's_neighbours": {"C": 4}, "electron's_potential_energy_at_the_clean_site_over_the_far_atoms'_eV": -0.18, "nearest_atoms": "4 C at 2.10–2.36 Å", "ang_off_its_site": 0.18, "host_atoms_that_moved_over_0.3_bonds": 0, "Lowdin_charge_e": 1.56, "moment_added_to_the_cell_muB": 0.0, "guest's_Hirshfeld_moment_muB": -0.01, "atoms": ["Mg 0.00 0.00 0.00", "C 0.42 2.03 -0.35", "C 1.14 -0.83 -1.56", "C -1.94 -0.75 -0.46", "C -0.34 -0.91 2.15", "C 2.48 -0.76 -0.69", "Si -0.49 2.52 1.17", "Si -2.69 -0.04 1.04", "Si 0.24 -2.63 1.32", "Si -0.48 2.52 -1.90", "Si 0.44 -2.60 -1.82", "C -1.80 -0.80 2.53", "C -2.37 1.87 1.12", "Si 0.92 0.01 3.09", "Si -2.52 -0.03 -2.04", "C 0.50 1.87 2.76", "Si 0.94 0.03 -3.25", "Si -2.17 -2.56 -0.42"]}, "in_the_perfect_crystal": {"nearest_atoms": "4 C at 2.06–2.17 Å", "ang_off_its_site": 0.03, "host_atoms_that_moved_over_0.3_bonds": 0, "Lowdin_charge_e": 1.55, "moment_added_to_the_cell_muB": 1.0, "guest's_Hirshfeld_moment_muB": 0.06, "charge_correction_eV": 0.09, "atoms": ["Mg 0.00 0.00 0.00", "C -1.94 -0.71 -0.04", "C 0.03 2.06 -0.04", "C 1.01 -0.71 1.66", "C 1.03 -0.73 -1.77", "Si 0.04 -0.02 3.05", "Si -2.66 -0.03 1.49", "Si -0.86 2.52 1.49", "Si -2.67 -0.02 -1.55", "Si -0.87 2.53 -1.55", "Si -1.79 -2.52 -0.02", "Si 1.78 2.53 -0.02", "Si 2.69 -0.02 1.54", "Si 0.92 -2.53 1.54", "Si 0.00 0.00 -3.12", "Si 2.72 0.00 -1.56", "Si 0.91 -2.56 -1.56"]}}, "run_times": ["r²SCAN relaxation of the host alone in the dipole's cell, with a search for lower electronic states, in our DFT code (576 atoms): 19 s on one H100.", "a search of a defect's sites and shapes, with the learned potential PET-MAD, 2 runs (576 atoms): 223 to 382 s each on 16 vCPUs (AMD EPYC).", "r²SCAN relaxation of the defect in the dipole's cell, with a search for lower electronic states, in our DFT code, 17 runs (576 atoms): 19 to 110 s each on one H100.", "relaxations with a learned potential, and not DFT, 10 runs (576 atoms): 4 to 10 s each on one shared H100.", "HSE06 single point of the defect in the dipole's cell, with a search for lower electronic states, in our DFT code, 3 runs (576 atoms): 35 to 37 s each on one H100.", "HSE06 single point of the host alone in the dipole's cell, with a search for lower electronic states, in our DFT code (576 atoms): 29 s on one H100.", "r²SCAN relaxation of carriers that the clean core traps, in the dipole's cell, with a search for lower electronic states, in our DFT code, 2 runs (576 atoms): 24 to 63 s each on one H100.", "dielectric-dependent r²SCAN hybrid single point of the defect in the dipole's cell, with a search for lower electronic states, in our DFT code (576 atoms): 43 s on one H100.", "dielectric-dependent r²SCAN hybrid single point of the host alone in the dipole's cell, with a search for lower electronic states, in our DFT code (576 atoms): 43 s on one H100.", "r²SCAN relaxation of the host alone in the perfect supercell, with a search for lower electronic states, in our DFT code (576 atoms): 245 s on 16 vCPUs (AMD EPYC).", "r²SCAN relaxation of the defect in the perfect supercell, with a search for lower electronic states, in our DFT code, 7 runs (576 atoms): 25 to 104 s each on one H100.", "HSE06 single point of the defect in the perfect supercell, with a search for lower electronic states, in our DFT code, 4 runs (576 atoms): 34 to 61 s each on one H100.", "HSE06 single point of the host alone in the perfect supercell, with a search for lower electronic states, in our DFT code (576 atoms): 29 s on one H200.", "dielectric-dependent r²SCAN hybrid single point of the defect in the perfect supercell, with a search for lower electronic states, in our DFT code (576 atoms): 47 s on one H100.", "dielectric-dependent r²SCAN hybrid single point of the host alone in the perfect supercell, with a search for lower electronic states, in our DFT code (576 atoms): 36 s on one H200."]}